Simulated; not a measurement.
{"formula": "AlTa4Se8", "space_group": "F-43m", "property": "electric field gradients and quadrupole couplings", "method": {"name": "r²SCAN", "program": "dft", "known_error": "In our tests on 74 crystals, 83 quadrupole couplings of various elements lay typically 10% from the measured ones, and within 25% four times in five, though small ones can be far off."}, "notes": ["The gradients are for atoms at rest. Vzz is the tensor's principal value of largest size. A coupling is the size of eQVzz/h, for the isotope's tabulated quadrupole moment Q (Stone, IAEA, INDC(NDS)-0833, 2021). A site's number counts its element's sites in the structure's order.", "Spin–orbit coupling is left out, which can move the gradients at and beside Ta. In our tests it moved some heavy elements' by next to nothing, and Bi's in Bi₂Se₃ by over half."], "caution": "Some of these results are doubtful; see the notes after them.", "structure": {"cell": {"a": 10.437}, "sites": [["Al", "4a", 0, 0, 0], ["Ta", "16e", 0.3979, 0.3979, 0.3979], ["Se", "16e", 0.1338, 0.1338, 0.1338], ["Se", "16e", 0.6352, 0.6352, 0.6352]], "relaxed_in": "r²SCAN", "starting_structure": "a calculated one, made by putting other elements into a structure from the Materials Project or the Crystallography Open Database and relaxing it with the learned potential PET-OMat"}, "values": {"sites": {"Al": {"Vzz_1e21_V_per_m2": 0.0}, "Ta": {"Vzz_1e21_V_per_m2": 3.59, "asymmetry": 0.0, "Vzz_axis": "along ⟨111⟩", "isotope": "181Ta", "quadrupole_coupling_size_MHz": 275, "highest_NQR_line_MHz": 59.0}, "Se1": {"Vzz_1e21_V_per_m2": 10.4, "asymmetry": 0.0}, "Se2": {"Vzz_1e21_V_per_m2": 1.98, "asymmetry": 0.0}}}, "ground_state": {"method": "r²SCAN", "program": "dft", "energy_above_hull_meV_per_atom": 0, "magnetic_order": "none"}, "notes_on_the_results": {"notes": ["Among the atoms of Ta, Vzz lies along 4 different directions.", "By Löwdin's projections, Ta's d orbitals hold 3.92 electrons, and dxy + dx²−y² − (dxz + dyz)/2 − dz² is +0.12, with z along the axis of Vzz. These counts move charge from anions to cations, so they compare only between sites with like neighbours, and to about 0.03 electron. A positive imbalance makes Vzz more positive, but uneven p orbitals, which aren't counted, often outweigh it.", "At Se1 and Se2, a coarser mesh of k-points may change the gradient by up to a quarter, or by 0.04 × 10²¹ V/m² where it is small.", "The remaining notes are on the crystal's structure and ground state.", "The ground state's Fermi level lies about 0.3 eV above a gap of about 0.4 eV, with 1 electron between them for every 13 atoms."]}, "run_times": {"this_property": ["r²SCAN single point with electric field gradients, 2 runs (13 atoms): 16 s (9×9×9 k-mesh) and 20 s (7×7×7 k-mesh) on 4 vCPUs (AMD EPYC).", "r²SCAN single point (13 atoms, 7×7×7 k-mesh): 27 s on 4 vCPUs (AMD EPYC).", "Together these used 4.2 vCPU-minutes."]}}